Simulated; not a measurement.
{"material": "Cu₆Sn₅", "family": "compounds of solder joints and wire bonds", "design": {"compound": "Cu6Sn5", "pad": "Cu", "solder": "Sn"}, "formula": "Cu6Sn5", "started_from": "a measured structure of the plain compound (Larsson et al., Acta Crystallographica B, 1994; Crystallography Open Database 2101211)", "space_group_of_that_start": "C2/c", "method": "r²SCAN, at 0 K, with the cell and atoms relaxed and without spin–orbit coupling", "check_against_measurements": {"summary": "For plain compounds the change of volume passed its check against diffraction, where differences between two missed by 1.6 percentage points (root mean square, 106 crystals), or 2.1 for those of Fe and Co (19). Differences in the heat missed calorimetry's by 11 kJ for each mole of atoms on 44 crystals, and by 9 on 8 of Fe and Co. Young's modulus was compared with measurements on 15, one of them calculated in another structure, while Fe₃Al, tried later, gave no value. The energy above rivals is unchecked.", "properties": {"change of volume": {"bar": "met", "least_change_taken_as_resolved": "2.2 percentage points"}, "heat of reaction": {"bar": "missed, with an error in a change of 11 kJ for each mole of atoms, against a bar of 8 and 27 for predicting no change", "least_change_taken_as_resolved": "11.1 kJ/mol of atoms"}, "Young's modulus": {"bar": "missed, with an error in a ratio of a factor of 1.33, against a bar of 1.22 and 1.58 for predicting no change", "least_change_taken_as_resolved": "34%"}}}, "warnings": "The compound is in the lowest of the ordered structures that were tried, which isn't always the one that is known, and it may form only when hot or under pressure. Most measured compounds of Cu, Ni, Fe and Co give out more heat than is calculated, so a positive heat needn't mean that one doesn't form. The rivals are the elements and a list of binary compounds, calculated in the same way, with no solid solutions or ternary compounds. Phonons aren't tested.", "volume_change_on_forming_from_the_solid_elements_percent": -5.93, "heat_of_formation_kJ_per_mole_of_atoms": -3.71, "energy_above_its_rivals_kJ_per_mole_of_atoms": 0.83, "rivals_lowest_mixture_by_shares_of_the_atoms": {"Cu": 0.091, "CuSn": 0.909}, "largest_move_of_an_atom_on_relaxing_angstrom": 0.09, "largest_strain_of_the_cells_shape_percent": 0.3, "passes_the_test_of_stability": true, "test_of_stability": "On relaxing, no atom moves by over 0.6 Å and the cell's shape strains by at most 12%. The crystal also lies at most 5 kJ for each mole of atoms above its rivals, or, if the compound without additives already lies above its own rivals, at most 5 kJ more than that.", "volume_cubic_angstrom_per_atom": 17.657, "density_g_per_cm3": 8.334, "structure_before_relaxing": {"cell_angstrom": [[5.518, -3.644, 0.0], [5.518, 3.644, 0.0], [-1.5072, 0.0, 9.7249]], "symbols": ["Cu", "Cu", "Cu", "Cu", "Cu", "Cu", "Cu", "Cu", "Cu", "Cu", "Cu", "Cu", "Sn", "Sn", "Sn", "Sn", "Sn", "Sn", "Sn", "Sn", "Sn", "Sn"], "fractional_positions": [[0.0, 0.0, 0.0], [0.0, 0.0, 0.5], [0.8333, 0.1667, 0.25], [0.1667, 0.8333, 0.75], [0.6138, 0.5862, 0.2], [0.3862, 0.4138, 0.8], [0.4138, 0.3862, 0.3], [0.5862, 0.6138, 0.7], [0.189, 0.2028, 0.8917], [0.811, 0.7972, 0.1083], [0.7972, 0.811, 0.6083], [0.2028, 0.189, 0.3917], [0.1943, 0.8057, 0.25], [0.8057, 0.1943, 0.75], [0.7611, 0.4555, 0.4666], [0.2389, 0.5445, 0.5334], [0.5445, 0.2389, 0.0334], [0.4555, 0.7611, 0.9666], [0.0449, 0.3783, 0.1442], [0.9551, 0.6217, 0.8558], [0.6217, 0.9551, 0.3558], [0.3783, 0.0449, 0.6442]]}, "structure_after_relaxing": {"cell_angstrom": [[5.4967, -3.6454, 0.0105], [5.4967, 3.6454, 0.0105], [-1.4828, -0.0, 9.6901]], "symbols": ["Cu", "Cu", "Cu", "Cu", "Cu", "Cu", "Cu", "Cu", "Cu", "Cu", "Cu", "Cu", "Sn", "Sn", "Sn", "Sn", "Sn", "Sn", "Sn", "Sn", "Sn", "Sn"], "fractional_positions": [[0.0, 0.0, 0.0], [-0.0, 0.0, 0.5], [0.83851, 0.16149, 0.25], [0.16149, 0.83851, 0.75], [0.62608, 0.57629, 0.20333], [0.37392, 0.42371, 0.79667], [0.42371, 0.37392, 0.29667], [0.57629, 0.62608, 0.70333], [0.18917, 0.19832, 0.89139], [0.81083, 0.80168, 0.10861], [0.80168, 0.81083, 0.60861], [0.19832, 0.18917, 0.39139], [0.19887, 0.80113, 0.25], [0.80113, 0.19887, 0.75], [0.77159, 0.44557, 0.47049], [0.22841, 0.55443, 0.52951], [0.55443, 0.22841, 0.02951], [0.44557, 0.77159, 0.97049], [0.05728, 0.37017, 0.14303], [0.94272, 0.62983, 0.85697], [0.62983, 0.94272, 0.35697], [0.37017, 0.05728, 0.64303]]}, "hill_moduli_GPa": {"young": 118.6, "bulk": 94.1, "shear": 46.0}, "elastic_constants_in_the_relaxed_structures_axes_GPa": [[162.3, 60.8, 61.3, -0.0, -8.4, 0.0], [60.8, 160.4, 63.0, -0.0, 6.7, 0.0], [61.3, 63.0, 153.7, -0.0, 1.2, 0.0], [-0.0, -0.0, -0.0, 40.8, -0.0, 0.9], [-8.4, 6.7, 1.2, -0.0, 47.4, -0.0], [0.0, 0.0, 0.0, 0.9, -0.0, 46.2]], "elasticity": "Voigt order xx, yy, zz, yz, xz, xy, with engineering shears, from stresses under strains of about 1% with the atoms relaxed. The moduli are Hill's means for random grains.", "run_times": ["r²SCAN relaxation of the cell, 2 runs (22 atoms): 175 to 492 s each on 16 vCPUs (Intel Xeon).", "r²SCAN relaxation in a strained cell, 8 runs (22 atoms): 190 to 497 s each on 16 vCPUs (AMD EPYC, Intel Xeon).", "r²SCAN relaxation in a strained cell, 2 runs (22 atoms): 233 to 242 s each on 60 vCPUs (AMD EPYC).", "r²SCAN bands in the DFT code (22 atoms): 46 s on 16 vCPUs (AMD EPYC)."]}